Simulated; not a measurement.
{"formula": "Rh5Pt", "space_group": "Amm2", "property": "electric field gradients and quadrupole couplings", "method": {"name": "r²SCAN", "program": "dft", "known_error": "These runs use the DFT code's usual PAW data, as the ground state did."}, "notes": ["The gradients are for atoms at rest. Vzz is the tensor's principal value of largest size. A site's number counts its element's sites in the structure's order.", "Spin–orbit coupling is left out, which can move the gradients at and beside Pt. In our tests it moved some heavy elements' by next to nothing, and Bi's in Bi₂Se₃ by over half.", "We haven't compared a gradient at Pt with measurement, so the known error doesn't cover it.", "The gradients are those of the magnetic state, whose order, uneven filling of the orbitals or slight distortion can give a site a gradient or an asymmetry that the structure's symmetry forbids. Where it makes a site's atoms differ, the largest is given.", "The remaining notes are on the crystal's structure and ground state.", "The magnetic orders were compared without spin–orbit coupling, which is strong on Rh, and can change which is lowest."], "caution": "Some of these results are doubtful; see the notes after them.", "values": {"sites": {"Rh1": {"Vzz_1e21_V_per_m2": -0.96, "asymmetry": 0.73}, "Rh2": {"Vzz_1e21_V_per_m2": 0.77, "asymmetry": 0.1}, "Rh3": {"Vzz_1e21_V_per_m2": 0.31, "asymmetry": 0.38}, "Rh4": {"Vzz_1e21_V_per_m2": -0.42, "asymmetry": 0.87}, "Rh5": {"Vzz_1e21_V_per_m2": -0.44, "asymmetry": 0.57}, "Pt": {"Vzz_1e21_V_per_m2": -1.03, "asymmetry": 0.93, "Vzz_axis": "along b (towards a neighbouring Pt)"}}}, "structure": {"cell": {"a": 4.418, "b": 2.706, "c": 14.094}, "sites": [["Rh", "2a", 0, 0, 0], ["Rh", "2a", 0, 0, 0.3304], ["Rh", "2a", 0, 0, 0.665], ["Rh", "2b", 0.5, 0, 0.1113], ["Rh", "2b", 0.5, 0, 0.7734], ["Pt", "2b", 0.5, 0, 0.4419]], "relaxed_in": "r²SCAN", "starting_structure": "a calculated one from the Alexandria database"}, "ground_state": {"method": "r²SCAN", "program": "dft", "energy_above_hull_meV_per_atom": 67, "magnetic_order": "ferromagnetic", "kind_of_order_is_decided_in_this_method": false}, "notes_on_the_results": {"notes": ["At Pt, a coarser mesh of k-points changes the gradient by 11%.", "By Löwdin's projections in the DFT code, Pt's d orbitals hold 8.86 electrons, and dxy + dx²−y² − (dxz + dyz)/2 − dz² is +0.01, with z along the axis of Vzz. These counts move charge from anions to cations, so they compare only between sites with like neighbours, and to about 0.03 electron. A positive imbalance makes Vzz more positive, but uneven p orbitals, which aren't counted, often outweigh it.", "The gradient at Pt is what is left of large parts that cancel.", "At Rh1, Rh2, Rh3, Rh4 and Rh5, a coarser mesh of k-points may change the gradient by up to a quarter, or by 0.04 × 10²¹ V/m² where it is small.", "Where the asymmetry is near 1, Vzz's sign and axis say little.", "The remaining notes are on the crystal's structure and ground state.", "The crystal lies 67 meV per atom above another structure of this formula, one from Alexandria in space group Cmmm.", "The magnetic order is undecided, since the lowest states are too close to rank with confidence. DFT often gives a metal weak moments that the real one lacks, so this one's may not be real."]}, "run_times": {"this_property": ["r²SCAN single point with electric field gradients, 3 runs (6 atoms, 4,680 k-points, spin-polarised): 74 s to 4.4 min each on 16 vCPUs (Intel Xeon), summing to 7.3 min.", "r²SCAN search for the lowest filling of the orbitals with electric field gradients (6 atoms, 4,680 k-points, spin-polarised): 2.6 min on 16 vCPUs (Intel Xeon).", "r²SCAN single point with electric field gradients on a coarser k-mesh as a check (6 atoms, 2,304 k-points, spin-polarised): 3.9 min on 4 vCPUs (Intel Xeon).", "r²SCAN single point (6 atoms, 1,080 k-points, spin-polarised): 4.8 min on 4 vCPUs (Intel Xeon).", "Together these used 3.2 vCPU-hours."]}}